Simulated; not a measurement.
{"formula": "Ga2O3", "crystal": "α-Ga2O3", "space_group": "R-3c", "property": "how much a point defect lowers the lattice thermal conductivity", "of": {"defect": "Si between the atoms", "charge": 4, "unpaired_electrons": 0, "masses_amu": {"Si": 28.1}, "1e20_per_cm3_as_percent_of_the_atoms": 0.097}, "series": ["Defects between the atoms in α-Ga2O3, at a charge of +4, as scatterers of heat", "Si between the atoms in α-Ga2O3, at each charge, as a scatterer of heat", "Si between the atoms in different crystals, at a charge of +4, as a scatterer of heat"], "method": {"programs": "VASP 6.6.1 for the forces, phono3py 4.13 for three-phonon scattering and the Boltzmann equation, FourPhonon 1.3 for four-phonon scattering, and our own scripts for the sum over the three lowest branches, isotope scattering (by Tamura's formula), relaxations, force constants and T-matrix", "steps": ["The defect's spin and starting structure were taken from a separate search of ours in VASP, among several structures. By that search's energies in r²SCAN, set against HSE06's band edges, this is its stable charge for Fermi levels from 0 to 3.92 eV above the valence-band top, in a gap of 4.64 eV.", "It was relaxed in r²SCAN in supercells of 80 and 160 sites, and from r²SCAN's structure in HSE06 and in PBEsol in 80, each at that method's own lattice constants, in a uniform background charge. Its distances and stretching constants are given for the large supercell in r²SCAN, and for the small one in the other two.", "In each of those, force constants were calculated for the guest and its first neighbours, and for any far-moved or spin-bearing atoms and their neighbours, by moves of ±0.02 Å, with symmetry used for equivalent atoms. In r²SCAN's small supercell that was done for the nearest 21 atoms, out to about the second neighbours, and every method takes the outer ones' part from there. In r²SCAN's large supercell it was also done for 12 atoms at the ends of the bonds beyond those that the strain weakens most, and every method takes their part from there. HSE06 and PBEsol take the change from the small supercell to the large one from r²SCAN. Further out, to about 8 Å, the change in the force constants comes from the defect's strain and the pure crystal's third-order constants.", "Each phonon's rate of scattering is the T-matrix's, which holds to all orders for one defect in an endless crystal (after Mingo and others, 2010). It's averaged over the defect's orientations, multiplied by the concentration, and added to the phonon's other rates. A rate that is given for a frequency is a weighted mean over the phonons within about 12% of it, each scaled to it as the fourth power (or within about 20% and as the square, for the pure crystal's). So near a sharp resonance it can be far from the rate at that very frequency. Mass and bonds interfere, so their separate parts don't add up to the whole. A resonance here is a frequency at which one scattering channel's phase shift rises through an odd multiple of π/2, where that channel scatters as strongly as it can. It may be sharp or very broad, and is counted only if the shift goes on by at least 0.1π before it falls back. The shifts are found with the crystal's spectrum smoothed over about 0.2% of its highest frequency, so a resonance that needs a sharper feature of that spectrum, such as a flat band's edge, isn't counted. In 200 tests on coarser grids of frequencies and wavevectors, 96% gave the same result within 3%. In the others the lowest resonance moved by up to 60%, or was found on only one grid.", "The pure crystal was relaxed in each method, at 0 K and with no thermal expansion. HSE06's was relaxed in r²SCAN with the hybrid's change in the forces and stress added, as found in a supercell of 80 atoms.", "Its harmonic force constants come from moving each atom by ±0.02 Å, in r²SCAN in a supercell of 160 atoms. HSE06's and PBEsol's are those, plus the method's own difference from r²SCAN in 80 atoms. Each supercell has one k-point, away from Γ, and a cutoff of 420 eV. The dipoles' long-range part has VASP's Born charges in PBEsol, and the electronic permittivity in r²SCAN from our DFT code. It's multiplied by 1.05 in HSE06 and 0.90 in PBEsol, as fitted to their distant force constants.", "Its third- and fourth-order constants were fitted to the forces in small, randomly shaken supercells, in r²SCAN and in PBEsol. HSE06 has no fit of its own. It takes r²SCAN's, with the third order multiplied by 0.96, the ratio of the two methods' cubic forces in one shaken supercell.", "The conductivity is the lattice's alone, with three-phonon, four-phonon and natural isotope scattering, and is a mean over directions unless one is named. Relaxation times were summed over a mesh of 2,535 wavevectors, except in the three lowest branches, which our own script summed over 6,000 distinct ones that crowd towards Γ. There the three- and four-phonon rates are interpolated, with the three-phonon ones near Γ calculated on meshes two and four times as fine. For longer waves than were calculated, both are taken to fall as the square of the frequency. What the full solution of the Boltzmann equation adds to the relaxation times' result was taken from a mesh of 441 wavevectors, and the tunnelling between branches was added."], "known_error": "This method missed our pass mark against measurements at 300 K. For 11 impurities that give few free carriers, r²SCAN's added thermal resistivity is typically off by a factor of 1.6, either way, where the mark was 1.5. The worst three are off by 2.5 to 3, and the conductivity itself typically by 22%. Of 21 pairs of their samples that differ clearly, 15 are in the right order. A twelfth impurity gave no result. No oxide or interstitial is in that check. It's much worse for dopants that give free carriers. For five in Si, 3C-SiC and GaN, the measured added resistivity is typically four times r²SCAN's, and can be far more, probably because the carriers' own scattering is left out. So these values aren't those of a crystal with that many free carriers. The change in the force constants is cut off beyond the nearest atoms, in every method alike. Against r²SCAN's own forces for a frozen sound wave, on ten dopants, that put the bonds' part of the scattering off by about 10% in the middle of the acoustic band, and by a typical factor of 1.5 (2.7 at worst) at the lowest frequencies tested, either way. Against published calculations of 12 defects, r²SCAN's added resistivity is within 40% for nine. For three shallow dopants it's about two to four times smaller than theirs, which we haven't explained."}, "results": {"r²SCAN": {"mean_conductivity_at_300_K_without_free_carriers_W_per_m_K": {"pure": 16.2, "1e17 per cm³": 16.2, "1e18 per cm³": 16.1, "1e19 per cm³": 15.4, "1e20 per cm³": 11.5, "1e21 per cm³": 5.54}, "defects_per_cm3_that_lower_it_by": {"a tenth": 2.2e+19, "half": 3.5e+20}, "with_1e20_defects_per_cm3": {"fall_at_300_K_percent": 29, "added_thermal_resistivity_at_300_K_m_K_per_kW": 25, "conductivity_at_300_K_with_part_of_the_scattering_W_per_m_K": {"the change of the bonds alone, as if the guest had no mass": 11.5}, "other_conductivities_W_per_m_K": {"across c, at 300 K": {"pure": 16.4, "with_defects": 11.8}, "along c, at 300 K": {"pure": 15.7, "with_defects": 11.0}, "at 200 K": {"pure": 28.0, "with_defects": 16.7}, "at 400 K": {"pure": 11.6, "with_defects": 9.01}, "at 600 K": {"pure": 7.45, "with_defects": 6.37}, "with boundaries that limit free paths to 20 nm, at 300 K": {"pure": 5.98, "with_defects": 4.65}, "with boundaries that limit free paths to 100 nm, at 300 K": {"pure": 9.24, "with_defects": 6.51}, "with boundaries that limit free paths to 1000 nm, at 300 K": {"pure": 13.1, "with_defects": 8.92}}, "below_which_half_of_the_heat_is_carried_by_relaxation_times_at_300_K": {"frequency_THz": {"pure": 2.6}, "free_path_nm": {"pure": 65}}, "mean_scattering_rates_of_phonons_at_300_K_per_ns": {"1.5 THz": {"by_the_defects": 13, "by_their_bonds_alone": 13, "in_the_pure_crystal": 40}, "2 THz": {"by_the_defects": 43, "by_their_bonds_alone": 42, "in_the_pure_crystal": 70}, "3 THz": {"by_the_defects": 300, "by_their_bonds_alone": 290, "in_the_pure_crystal": 180}, "4 THz": {"by_the_defects": 210, "by_their_bonds_alone": 210, "in_the_pure_crystal": 370}, "6 THz": {"by_the_defects": 210, "by_their_bonds_alone": 200, "in_the_pure_crystal": 420}, "8 THz": {"by_the_defects": 270, "by_their_bonds_alone": 280, "in_the_pure_crystal": 850}}}, "lowest_resonance": {"frequency_THz": 3.2}, "the_guest's_neighbours": [{"to": "6 O", "distance_Å": 1.79, "stretching_constant_eV_per_Å2": 6.0}, {"to": "2 Ga", "distance_Å": 2.43, "stretching_constant_eV_per_Å2": 10.4}], "principal_stiffnesses_against_moving_that_atom_alone_eV_per_Å2": {"Si": [27.3, 27.3, 39.7]}}, "HSE06": {"mean_conductivity_at_300_K_without_free_carriers_W_per_m_K": {"pure": 14.6, "1e17 per cm³": 14.6, "1e18 per cm³": 14.5, "1e19 per cm³": 13.8, "1e20 per cm³": 10.4, "1e21 per cm³": 5.06}, "defects_per_cm3_that_lower_it_by": {"a tenth": 2.2e+19, "half": 3.6e+20}, "with_1e20_defects_per_cm3": {"fall_at_300_K_percent": 28, "added_thermal_resistivity_at_300_K_m_K_per_kW": 27, "conductivity_at_300_K_with_part_of_the_scattering_W_per_m_K": {"the change of the bonds alone, as if the guest had no mass": 10.5}, "other_conductivities_W_per_m_K": {"across c, at 300 K": {"pure": 14.7, "with_defects": 10.6}, "along c, at 300 K": {"pure": 14.4, "with_defects": 10.2}, "at 200 K": {"pure": 24.8, "with_defects": 14.9}, "at 400 K": {"pure": 10.4, "with_defects": 8.19}, "at 600 K": {"pure": 6.83, "with_defects": 5.85}, "with boundaries that limit free paths to 20 nm, at 300 K": {"pure": 5.68, "with_defects": 4.47}, "with boundaries that limit free paths to 100 nm, at 300 K": {"pure": 8.57, "with_defects": 6.12}, "with boundaries that limit free paths to 1000 nm, at 300 K": {"pure": 11.9, "with_defects": 8.19}}, "below_which_half_of_the_heat_is_carried_by_relaxation_times_at_300_K": {"frequency_THz": {"pure": 2.6}, "free_path_nm": {"pure": 58}}, "mean_scattering_rates_of_phonons_at_300_K_per_ns": {"1.5 THz": {"by_the_defects": 17, "by_their_bonds_alone": 17, "in_the_pure_crystal": 47}, "2 THz": {"by_the_defects": 54, "by_their_bonds_alone": 54, "in_the_pure_crystal": 82}, "3 THz": {"by_the_defects": 340, "by_their_bonds_alone": 330, "in_the_pure_crystal": 220}, "4 THz": {"by_the_defects": 210, "by_their_bonds_alone": 210, "in_the_pure_crystal": 420}, "6 THz": {"by_the_defects": 210, "by_their_bonds_alone": 210, "in_the_pure_crystal": 470}, "8 THz": {"by_the_defects": 280, "by_their_bonds_alone": 280, "in_the_pure_crystal": 980}}}, "lowest_resonance": {"frequency_THz": 3.1}, "the_guest's_neighbours": [{"to": "6 O", "distance_Å": 1.79, "stretching_constant_eV_per_Å2": 5.8}, {"to": "2 Ga", "distance_Å": 2.43, "stretching_constant_eV_per_Å2": 10.7}], "principal_stiffnesses_against_moving_that_atom_alone_eV_per_Å2": {"Si": [28.5, 28.5, 41.2]}}, "PBEsol": {"mean_conductivity_at_300_K_without_free_carriers_W_per_m_K": {"pure": 15.1, "1e17 per cm³": 15.1, "1e18 per cm³": 15.0, "1e19 per cm³": 14.3, "1e20 per cm³": 10.7, "1e21 per cm³": 5.15}, "defects_per_cm3_that_lower_it_by": {"a tenth": 2.2e+19, "half": 3.5e+20}, "with_1e20_defects_per_cm3": {"fall_at_300_K_percent": 29, "added_thermal_resistivity_at_300_K_m_K_per_kW": 27, "conductivity_at_300_K_with_part_of_the_scattering_W_per_m_K": {"the change of the bonds alone, as if the guest had no mass": 10.8}, "other_conductivities_W_per_m_K": {"across c, at 300 K": {"pure": 15.4, "with_defects": 11.1}, "along c, at 300 K": {"pure": 14.4, "with_defects": 10.1}, "at 200 K": {"pure": 26.0, "with_defects": 15.5}, "at 400 K": {"pure": 10.8, "with_defects": 8.38}, "at 600 K": {"pure": 6.99, "with_defects": 5.96}, "with boundaries that limit free paths to 20 nm, at 300 K": {"pure": 5.72, "with_defects": 4.46}, "with boundaries that limit free paths to 100 nm, at 300 K": {"pure": 8.75, "with_defects": 6.18}, "with boundaries that limit free paths to 1000 nm, at 300 K": {"pure": 12.3, "with_defects": 8.38}}, "below_which_half_of_the_heat_is_carried_by_relaxation_times_at_300_K": {"frequency_THz": {"pure": 2.5}, "free_path_nm": {"pure": 62}}, "mean_scattering_rates_of_phonons_at_300_K_per_ns": {"1.5 THz": {"by_the_defects": 16, "by_their_bonds_alone": 16, "in_the_pure_crystal": 43}, "2 THz": {"by_the_defects": 53, "by_their_bonds_alone": 53, "in_the_pure_crystal": 75}, "3 THz": {"by_the_defects": 320, "by_their_bonds_alone": 300, "in_the_pure_crystal": 200}, "4 THz": {"by_the_defects": 180, "by_their_bonds_alone": 180, "in_the_pure_crystal": 380}, "6 THz": {"by_the_defects": 220, "by_their_bonds_alone": 220, "in_the_pure_crystal": 420}, "8 THz": {"by_the_defects": 260, "by_their_bonds_alone": 260, "in_the_pure_crystal": 940}}}, "lowest_resonance": {"frequency_THz": 3.1}, "the_guest's_neighbours": [{"to": "6 O", "distance_Å": 1.81, "stretching_constant_eV_per_Å2": 5.5}, {"to": "2 Ga", "distance_Å": 2.44, "stretching_constant_eV_per_Å2": 10.0}], "principal_stiffnesses_against_moving_that_atom_alone_eV_per_Å2": {"Si": [26.1, 26.1, 37.5]}}}, "agreement": "At 300 K, 1e20 of these defects per cm³ lower the mean conductivity by 29% in r²SCAN, 28% in HSE06 and 29% in PBEsol. So the methods agree closely on the added resistivity, whose largest value is 1.09 times the smallest. The lowest resonance is at 3.2 THz in r²SCAN, 3.1 THz in HSE06 and 3.1 THz in PBEsol.", "structure": {"host": {"cell_in_Å": {"r²SCAN": {"a": 4.996, "c": 13.465}, "HSE06": {"a": 4.986, "c": 13.454}, "PBEsol": {"a": 5.004, "c": 13.452}}, "sites_in_r²SCAN": [["Ga", "12c", 0.0, 0.0, 0.1448], ["O", "18e", 0.3033, 0.0, 0.25]], "starting_structure": "a measured one from the Crystallography Open Database"}, "the_guest's_place_in_r²SCAN_as_fractions_of_the_cell": [0.667, 0.333, 0.333], "nearby_atoms_in_r²SCAN_in_Å_from_the_guest_with_x_along_a_and_y_in_the_plane_of_a_and_b": [["Si", 0.0, 0.0, 0.0], ["O", 0.72, 1.28, 1.02], ["O", -1.47, -0.01, 1.02], ["O", 0.75, -1.26, 1.02], ["O", -0.72, -1.28, -1.02], ["O", -0.75, 1.26, -1.02], ["O", 1.47, 0.01, -1.02], ["Ga", 0.0, 0.0, 2.43], ["Ga", 0.0, 0.0, -2.43], ["Ga", 2.54, 1.51, -0.32], ["Ga", -2.58, 1.45, -0.32], ["Ga", 0.04, -2.95, -0.32], ["Ga", -2.54, -1.51, 0.32], ["Ga", -0.04, 2.95, 0.32], ["Ga", 2.58, -1.45, 0.32]]}, "notes": {"on all the methods": ["These values are for this defect alone, spread at random, with no clusters or precipitates. The higher concentrations may be far more than the crystal can dissolve.", "A charged defect comes with free carriers or with other defects that balance its charge, and their own scattering is left out, as is any heat that carriers conduct. For a shallow dopant, the free carriers can scatter more than the dopant does.", "The charge's pull on the ions is included only within the supercell. In 16 tests in r²SCAN, carrying it on to 11 Å by Coulomb's law typically raised the added resistivity by about 10% (from −4 to +21%), so it's probably a little low here, unless other charges screen that pull. The rates at the lowest frequencies typically rose by half, and at most nearly threefold, while some others fell. In 56 more tests it moved the lowest resonance by over 10% in about a tenth, and at most by a factor of two.", "Spin–orbit coupling is left out.", "In r²SCAN, the added resistivity at 1e20 per cm³ changes by 1.6% without the finest mesh of wavevectors, by relaxation times, and by 8.6% if the second neighbours' own force constants come from the strain alone.", "One of the pure crystal's shear moduli can be found from its long waves in two ways, which elasticity requires to agree. As speeds of sound, they differ by 13% in r²SCAN, probably from errors in the supercell's most distant force constants. ", "The pure crystal's own force constants and scattering rates were calculated once beforehand, in 842 core-hours, which the runs below leave out.", "VASP prints its BRMIX warning once in a charged cell's first, rough run, since that starts from neutral atoms' density. That one is harmless."]}, "run_times": ["r²SCAN relaxation in VASP (81 atoms): 998 s on 16 vCPUs (Intel Xeon).", "r²SCAN force constants in VASP, 2 runs (81 atoms): 651 to 3,748 s each on 16 vCPUs (AMD EPYC).", "the change in the force constants, and the supercell's stability, 5 runs: 1 to 3 s each on 4 vCPUs (AMD EPYC, Intel Xeon).", "r²SCAN relaxation in VASP, 2 runs (161 atoms): 917 to 1,761 s each on 32 vCPUs (AMD EPYC, Intel Xeon).", "r²SCAN force constants in VASP, 6 runs (161 atoms): 2,412 to 3,869 s each on 32 vCPUs (AMD EPYC, Intel Xeon).", "the T-matrix, and the Boltzmann equation in phono3py, 3 runs: 536 to 745 s each on 16 vCPUs (AMD EPYC).", "the scattering's phase shifts, for any resonances, 3 runs: 129 to 184 s each on 16 vCPUs (AMD EPYC, Intel Xeon).", "HSE06 relaxation in VASP (81 atoms): 1,482 s on 32 vCPUs (Intel Xeon).", "HSE06 force constants in VASP, 4 runs (81 atoms): 2,377 to 4,743 s each on 32 vCPUs (AMD EPYC).", "PBEsol relaxation in VASP (81 atoms): 334 s on 16 vCPUs (Intel Xeon).", "PBEsol force constants in VASP (81 atoms): 1,850 s on 16 vCPUs (Intel Xeon)."]}